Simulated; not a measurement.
{"film": "amorphous In–Ga–Zn oxide (In:Ga:Zn = 1:3:2)", "defect": "one added H", "method": "Plane-wave PAW DFT in VASP 6.6.1, with the potentials In_d, Ga_d_GW, Zn, O and H, at 450 eV, in a periodic amorphous cell of about 72 metal atoms, made self-consistent at the one k-point (¼, ¼, ¼). Each run begins with a rough one in PBEsol, which in a charged cell gives a BRMIX warning, as it starts from neutral atoms. Every run is a single point at a structure that r²SCAN relaxed in our DFT code, in a cell that a learned potential had quenched. A defect's structure is a minimum from a search about one site. It needn't be the lowest there, nor its charge the stable one. The cell has one defect for about 100 O, and a uniform background cancels any charge. Its O are matched to the perfect film's by the least movement, which also names any vacant site, and a distance from the defect is from the nearest of that site and its H. r²SCAN and LAK are meta-GGAs, and HSE06 is a screened hybrid. A shift is a core electron's binding energy, as XPS sees it, less its element's mean in the perfect cell. An initial-state shift has no hole, and is that of the depth of r²SCAN's 1s level, for the metals too. A shift with the hole comes from the cost in total energy of taking an electron from one atom's O 1s, In 3d, Ga 2p or Zn 2p shell and out of the cell, while the valence electrons relax, without spin, and the atoms and the other core electrons are held. That cost less the 1s level's depth is set against its mean over eight O, or two atoms of that metal, drawn at random from the perfect cell, and the difference is added to the initial-state shift. A defect's cell is aligned with the perfect one on the levels of the half of the atoms that lie furthest from the defect. The atoms described are any hydroxyl's O, the nearest metal to any H on metal and, where electrons are trapped, the nearby metal or pair of metals whose spheres gain most s electrons in r²SCAN. Beside an H, those must also match the metals that hold the electrons in our DFT code. If that leaves no O or no metal, the most changed one is added, which is that within 4 Å whose 1s level the defect moves most, up or down. In, Ga and Zn count as bonded to O within 2.65, 2.35 and 2.5 Å, and to H within 2.45, 2.2 and 2.25, and H to O within 1.3.", "film's_making": "The film is modelled by 8 cubic, periodic and stoichiometric cells of 168 atoms, with no surface and no hydrogen of their own. A learned potential cooled each from a melt, at 10 K/ps from 1,900 to 700 K, at no pressure. r²SCAN relaxed the cells to zero pressure, though a cube keeps a shear stress of about 1 GPa, and aged them: it put a vacancy (neutral, and +2) or a proton at each O, or a hydride beside each metal atom, relaxed, undid that and relaxed again, and kept any form that was over 0.04 eV lower with no O–O or metal–metal bond. A wider search can still find lower ones. A sputtered or ALD film isn't made so, and its structure may differ.", "known_errors": "An initial-state shift can have the wrong sign beside a defect: in our first 450 or so defects, r²SCAN's hole added 0.4 to 1.0 eV at a hydroxyl, and took 0.3 to 1.0 eV from a metal with trapped electrons, 0.2 ± 0.1 from a hydride's metal and 0.1 ± 0.2 from an O beside a vacancy. Beside a charged defect that was alone, with no free carriers, the shifts would be roughly 0.2 eV higher for each positive charge and lower for each negative one, which can be 100% of them, and that isn't added. The few drawn atoms leave the zero of the shifts with a hole unsure by about 0.04 eV, or 8% of a shift of 0.5 eV. In five defects' cells, a cutoff of 600 eV or four k-points moved r²SCAN's shifts by at most 0.01 eV, or 2% of their mean size. Between gases, such shifts were within about 5% of those of PySCF with all electrons, though each metal had only two or three gases. No larger cell was tried, and no second code has repeated a film.", "lab_check": "Against hydroxyls' measured O 1s shifts in eight crystalline hydroxides and oxyhydroxides, r²SCAN's were 14% (0.16 eV) off on average, mostly too small, which passes our bar of 25%. LAK's and HSE06's were 12% off. In amorphous InGaZnO₄, ZnGa₂O₄ and ZnAl₂O₄, seven separations of O 1s from a metal's line, less the same in that metal's own oxide, were 92% (0.23 eV) off in r²SCAN, which misses that bar, though the sources themselves scatter by 0.1 to 0.3 eV. The shifts of metal–metal bonds in GaSe and InSe had the right sign and were 33% too small, but are too few for a test. No shift at a vacancy or a hydride was checked.", "series": "XPS shifts: added H atoms in amorphous In–Ga–Zn oxide (In:Ga:Zn = 1:3:2)", "cell": {"name": "cell 6, site 122", "atoms_with_no_defect": "In12 Ga36 Zn24 O96", "side_Å": 12.77, "film's_density_g/cm³": 5.48}, "charge": "−1", "hydrogen_is": "a hydroxyl", "atoms_within_4_Å_of_the_defect_or_described_below,_by_their_numbers_in_this_cell,_xyz_in_Å": "H 168: 0.00 0.00 0.00; O 131: -0.72 0.24 0.61; Zn 54: -1.03 2.20 0.15; Ga 44: -1.67 -1.68 0.61; O 86: 2.06 0.60 1.44; In 3: 0.65 -0.50 2.52; O 136: -1.04 -2.21 -1.14; O 112: 0.47 2.38 -1.31; O 88: -0.23 -2.19 1.68; Zn 70: 2.68 -0.70 0.09; Zn 71: 1.83 2.14 0.08; Ga 34: 0.27 1.12 -2.70; In 5: 1.18 -2.42 -1.22; O 115: 1.44 -0.27 -2.68; O 122: -1.31 0.18 -2.83; Zn 50: -2.88 0.40 -1.68; O 83: -3.28 -0.95 -0.34; O 81: -2.68 2.06 -0.77; O 87: 0.12 3.24 1.28; O 117: 3.28 1.12 -0.96; O 114: -2.74 -0.97 2.18; Ga 21: -1.27 -1.79 -3.11; O 113: 0.33 1.16 3.78", "about_this_form": ["A wider search in r²SCAN has since found a lower form at this site and charge.", "Its H is bonded as at charge +1, and metals nearby trap the two further electrons. Except in Ga-rich films with no In, such forms nearly always lie over their site's form at +1 in HSE06, even with the Fermi level at the conduction edge."], "atoms": [{"line": "O 1s of atom 131", "is": "a hydroxyl's O", "neighbours_(and_how_many_O_each_metal_has)": "Zn at 2.04 Å (4 O), Ga at 2.13 Å (6 O), In at 2.47 Å (5 O); H at 0.971 Å", "from_the_defect_Å": 0.97, "in_the_perfect_film": "Ga at 1.86 Å (5 O), Zn at 1.97 Å (4 O), In at 2.08 Å (5 O)", "moved_from_there_Å": 0.34, "initial-state_shift_in_r²SCAN_eV": 0.68, "of_which_the_change_from_the_perfect_film_eV": 0.76, "shift_with_the_hole_eV": {"r²SCAN": 1.12, "LAK": 1.26, "HSE06": 1.1}}, {"line": "In 3d of atom 5", "is": "a metal with a share of the trapped electrons", "neighbours": "O at 2.17, 2.24, 2.31, 2.40 and 2.61 Å; nearest metal Zn at 2.62 Å", "from_the_defect_Å": 2.95, "in_the_perfect_film": "O at 2.07, 2.16, 2.17, 2.20, 2.21 and 2.34 Å; nearest metal Zn at 2.98 Å", "moved_from_there_Å": 0.29, "s_electrons_gained_in_r²SCAN": 0.17, "initial-state_shift_in_r²SCAN_eV": 0.0, "of_which_the_change_from_the_perfect_film_eV": 0.36, "shift_with_the_hole_eV": {"r²SCAN": -0.58, "LAK": -0.57, "HSE06": -0.69}}, {"line": "Zn 2p of atom 70", "is": "a metal with a share of the trapped electrons", "neighbours": "O at 1.97, 1.98 and 2.19 Å; nearest metal In at 2.62 Å", "from_the_defect_Å": 2.77, "in_the_perfect_film": "O at 1.94, 1.95, 1.95 and 2.10 Å; nearest metal Zn at 2.92 Å", "moved_from_there_Å": 0.24, "s_electrons_gained_in_r²SCAN": 0.07, "initial-state_shift_in_r²SCAN_eV": 0.66, "of_which_the_change_from_the_perfect_film_eV": 0.48, "shift_with_the_hole_eV": {"r²SCAN": -0.05, "LAK": -0.09, "HSE06": -0.12}}], "other_atoms_within_4_Å": {"columns": "the atom (and its neighbours), its distance from the defect in Å, its initial-state shift in r²SCAN, and the change in that from the perfect film, in eV", "rows": ["Zn 54 (4 O) 2.43 0.31 0.12", "Ga 44 (6 O, was 5 O) 2.44 -0.32 -0.33", "O 86 (In2Zn2) 2.59 -0.09 0.10", "In 3 (5 O) 2.65 0.14 0.09", "O 136 (InGa2Zn) 2.70 -0.46 -0.06", "O 112 (GaZn3) 2.76 0.33 0.03", "O 88 (InGaZn, was In2Zn2) 2.77 -0.76 -0.35", "Zn 71 (5 O) 2.81 0.10 0.07", "Ga 34 (4 O) 2.93 0.09 -0.14", "O 115 (InGa2) 3.05 -0.24 -0.36", "O 122 (Ga2Zn2) 3.13 0.44 -0.06", "Zn 50 (4 O) 3.36 -0.15 -0.15", "O 83 (Ga2Zn2) 3.43 0.27 -0.14", "O 81 (GaZn2) 3.47 0.39 0.10", "O 87 (Ga2Zn2) 3.48 0.46 0.00", "O 117 (InGaZn2) 3.59 -0.09 -0.09", "O 114 (Ga3) 3.63 0.04 0.15", "Ga 21 (5 O) 3.81 0.09 0.08", "O 113 (InGa2Zn) 3.97 0.28 0.14"]}, "initial-state_shifts_in_r²SCAN_of_the_cell's_95_O_other_than_a_hydroxyl's": {"mean_change_from_the_perfect_film_of_the_12_within_4_Å_eV": -0.04, "greatest_eV": {"here": 0.87, "at_the_same_sites_in_the_perfect_film": 0.85}, "number_over_+0.8_eV": {"here": 1, "at_the_same_sites_in_the_perfect_film": 1}}, "rough_addition_to_the_shifts_beside_the_defect_if_it_were_alone,_with_no_background_or_free_carriers,_as_a_point_charge_in_the_film's_calculated_static_permittivity_eV": -0.24, "mean_seconds_for_one_hole_on_16_vCPUs,_with_the_last_two_starting_from_r²SCAN's_orbitals": {"the start in PBEsol": 240, "r²SCAN": 388, "LAK": 427, "HSE06": 2714}, "run_times": ["r²SCAN ground state, with core levels and field gradients, in VASP, 2 runs (168 to 169 atoms): 726 to 1,169 s each on 16 vCPUs (AMD EPYC).", "single points with a core hole in r²SCAN, then LAK, then HSE06, in VASP, 3 runs (169 atoms): 3,229 to 4,519 s each on 16 vCPUs (AMD EPYC, Intel Xeon).", "LAK ground state, with core levels and field gradients, in VASP (169 atoms): 652 s on 16 vCPUs (Intel Xeon).", "HSE06 ground state, with core levels and field gradients, in VASP (169 atoms): 3,333 s on 16 vCPUs (AMD EPYC)."]}